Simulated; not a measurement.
{"formula": "La5AuGa4Al15", "space_group": "I4mm", "property": "Mössbauer parameters", "of": {"nucleus": "197Au"}, "method": {"name": "r²SCAN", "program": "dft", "known_error": "Those of linear gold(I) were 11 to 38% too small, and those of square-planar gold(III) up to 1.9 mm/s off, most of all where the measured one is near zero."}, "notes": ["Spin–orbit coupling is left out, which can move the gradients at and beside Au. In our tests it moved some heavy elements' by next to nothing, and Bi's in Bi₂Se₃ by over half.", "The line was fitted to shifts from −1.47 to +2.45 mm/s, so one outside that range may be further off."], "values": {"sites": {"Au": {"isomer_shift_mm_per_s": null, "quadrupole_splitting_mm_per_s": 0.07, "Vzz_1e21_V_per_m2": 0.67, "asymmetry": 0, "Vzz_axis": "along c (towards a neighbouring Al)"}}}, "structure": {"cell": {"a": 4.325, "c": 55.41}, "sites": [["La", "2a", 0, 0, 0], ["La", "2a", 0, 0, 0.1988], ["La", "2a", 0, 0, 0.3994], ["La", "2a", 0, 0, 0.6007], ["La", "2a", 0, 0, 0.7991], ["Au", "2a", 0, 0, 0.0755], ["Ga", "2a", 0, 0, 0.2764], ["Ga", "2a", 0, 0, 0.477], ["Ga", "2a", 0, 0, 0.6762], ["Ga", "2a", 0, 0, 0.877], ["Al", "2a", 0, 0, 0.1209], ["Al", "2a", 0, 0, 0.3224], ["Al", "2a", 0, 0, 0.5222], ["Al", "2a", 0, 0, 0.7219], ["Al", "2a", 0, 0, 0.9227], ["Al", "4b", 0, 0.5, 0.0503], ["Al", "4b", 0, 0.5, 0.1493], ["Al", "4b", 0, 0.5, 0.2492], ["Al", "4b", 0, 0.5, 0.3499], ["Al", "4b", 0, 0.5, 0.4502]], "relaxed_in": "r²SCAN", "starting_structure": "a guess, made by putting other elements into another crystal's structure, and relaxing or resizing it with learned potentials"}, "ground_state": {"method": "r²SCAN", "program": "dft", "energy_above_hull_meV_per_atom": 2, "magnetic_order": "none"}, "notes_on_the_results": {"notes": ["The parameters are for atoms at rest. Velocities are for the γ ray of 77.3 keV. The splitting has the sign of eQVzz, for the ground level's tabulated quadrupole moment Q of +547 mb (Stone, IAEA, INDC(NDS)-0833, 2021).", "At Au the isomer shift comes out as +4.99 mm/s.", "At Au, a coarser mesh of k-points changes the quadrupole splitting by 0.01 mm/s.", "By Löwdin's projections in the DFT code, Au's d orbitals hold 9.52 electrons, and dxy + dx²−y² − (dxz + dyz)/2 − dz² is 0.00, with z along the axis of Vzz. These counts move charge from anions to cations, so they compare only between sites with like neighbours, and to about 0.03 electron. A positive imbalance makes Vzz more positive, but uneven p orbitals, which aren't counted, often outweigh it.", "The isomer shift is against a source in Pt, from the density at the nucleus by a straight line that is fitted to the measured shifts of 12 sites. It misses those by nearly a fifth of their range, so the shift isn't given as a value."]}, "run_times": {"this_property": ["r²SCAN single point with electric field gradients (25 atoms, 225 k-points): 84 s on 4 vCPUs (Intel Xeon).", "r²SCAN single point with electric field gradients on a coarser k-mesh as a check (25 atoms, 121 k-points): 49 s on 4 vCPUs (Intel Xeon).", "r²SCAN single point (25 atoms, 169 k-points): 34 s on 16 vCPUs (AMD EPYC).", "Together these used 18 vCPU-minutes."]}}